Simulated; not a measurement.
{"formula": "ThCd2Pb", "space_group": "P4/mmm", "property": "Bader charges", "method": {"name": "r²SCAN, with Bader's analysis of the density", "program": "our DFT code", "known_error": "In our tests on over 100 crystals, our DFT code's and VASP's mean charges of an element differed by 0.01 e in the median, and by about 0.3 e at most, in perchlorates, where our DFT code's match a calculation with all the electrons."}, "notes": ["A Bader charge is not an oxidation state: in a salt it's usually smaller, and in an alloy it also counts how the atoms share the space.", "Our own script averages the atoms' charges, and gives any maximum of the density on a bond between two like atoms of a non-metal or metalloid to those atoms.", "Electrons between the atoms, as in an electride, count as an atom's unless the density has a maximum there.", "The values leave out spin–orbit coupling."], "values": {"mean_charges_e": {"Th": 1.47, "Cd": -0.35, "Pb": -0.77}, "mean_basin_volumes_Å3": {"Th": 25.8, "Cd": 25.2, "Pb": 30.6}}, "structure": {"cell": {"a": 4.631, "c": 4.973}, "sites": [["Th", "1a", 0, 0, 0], ["Cd", "2e", 0, 0.5, 0.5], ["Pb", "1c", 0.5, 0.5, 0]], "relaxed_in": "r²SCAN", "starting_structure": "a calculated one from the Open Quantum Materials Database"}, "ground_state": {"method": "r²SCAN", "program": "our DFT code", "energy_above_hull_meV_per_atom": 15, "magnetic_order": "none"}, "run_times": {"this_property": ["Our DFT code, r²SCAN single point with Bader charges (4 atoms, 2,016 k-points): 12 s on 4 vCPUs (AMD EPYC)."]}}